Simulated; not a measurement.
{"formula": "HfH2", "space_group": "I4/mmm", "property": "Seebeck coefficient against doping and temperature", "of": {"carriers": "holes"}, "method": {"name": "Boltzmann equation at a constant relaxation time, on r²SCAN's bands with spin–orbit coupling", "program": "The DFT code and BoltzTraP2 26.3.1", "known_error": "In our tests on six undoped semimetals at 300 K, it had the wrong sign in four, and missed the measured coefficients by 9 to 177 μV/K. In later tests with the DFT code on ScAs and WSi₂, whose bands overlap by over 1 eV, it had the right signs, and missed their small coefficients by up to 7 μV/K. Our only test on a doped crystal whose bands overlap by over 0.1 eV in r²SCAN was Cu₃SbSe₄, which is really a semiconductor, and there it missed measured coefficients by up to 340 μV/K."}, "notes": ["Each mass is that of one parabolic band with as many holes and the same conductivity or Seebeck coefficient. Those are of the holes alone, and count the undoped crystal's own among them.", "The values without an axis are for grains of all orientations side by side.", "While one sign of carrier conducts, the coefficient depends on how the relaxation time changes with energy, and not on its length. The second set of values has scattering in proportion to the density of states, which in doped crystals missed measurements by more, nearly always falling short, and sometimes had the wrong sign. Among undoped semimetals it had the measured sign in CoSi, NbP, NbAs, TaAs and ScAs, but on r²SCAN's bands not in Fe₂VAl.", "Doping only moves the Fermi level in the static crystal's bands, which is crude at 10²¹ per cm³. Phonon drag and polarons are left out, and whether the crystal can be so doped or so heated isn't calculated."], "caution": "Some of these results are doubtful; see the notes after them.", "values": {"net_doping_per_cm3": [1e+18, 1e+19, 1e+20, 1e+21], "seebeck_coefficient_microvolt_per_K": {"300 K": [-5, -5, -5, -4], "600 K": [-10, -10, -10, -8], "900 K": [-17, -17, -17, -13]}, "seebeck_coefficient_with_scattering_by_density_of_states_microvolt_per_K": {"300 K": [-9, -9, -10, -12], "600 K": [-22, -22, -22, -25], "900 K": [-30, -30, -31, -33]}, "seebeck_coefficient_by_axis_microvolt_per_K": {"a": {"300 K": [-4, -4, -4, -3], "600 K": [-9, -9, -9, -6], "900 K": [-16, -16, -15, -10]}, "c": {"300 K": [-5, -5, -5, -5], "600 K": [-12, -12, -12, -11], "900 K": [-20, -20, -20, -17]}}, "conductivity_over_relaxation_time_1e18_per_ohm_m_s": {"300 K": [250, 250, 250, 240], "600 K": [260, 260, 250, 250], "900 K": [260, 260, 260, 250]}, "conductivity_over_relaxation_time_by_axis_1e18_per_ohm_m_s": {"a": {"300 K": [250, 250, 250, 240], "600 K": [250, 250, 250, 240], "900 K": [260, 260, 260, 250]}, "c": {"300 K": [260, 260, 260, 250], "600 K": [260, 260, 260, 250], "900 K": [270, 270, 270, 260]}}, "undoped_seebeck_coefficient_microvolt_per_K": {"300 K": -5, "600 K": -10, "900 K": -17}, "undoped_seebeck_coefficient_with_scattering_by_density_of_states_microvolt_per_K": {"300 K": -9, "600 K": -22, "900 K": -30}, "undoped_seebeck_coefficient_by_axis_microvolt_per_K": {"a": {"300 K": -4, "600 K": -10, "900 K": -16}, "c": {"300 K": -5, "600 K": -12, "900 K": -20}}, "undoped_conductivity_over_relaxation_time_1e18_per_ohm_m_s": {"300 K": 250, "600 K": 260, "900 K": 260}, "undoped_conductivity_over_relaxation_time_by_axis_1e18_per_ohm_m_s": {"a": {"300 K": 250, "600 K": 250, "900 K": 260}, "c": {"300 K": 260, "600 K": 260, "900 K": 270}}, "undoped_carriers_of_each_sign_per_cm3": {"300 K": 1.3e+21, "600 K": 1.4e+21, "900 K": 1.6e+21}, "fermi_level_below_the_valence_band_top_eV": {"300 K": [0.43, 0.43, 0.44, 0.49], "600 K": [0.43, 0.43, 0.44, 0.49], "900 K": [0.43, 0.43, 0.43, 0.48]}, "conductivity_mass_in_electron_masses": {"300 K": [0.39, 0.39, 0.4, 0.45], "600 K": [0.43, 0.43, 0.43, 0.48], "900 K": [0.48, 0.48, 0.48, 0.53]}, "seebeck_mass_in_electron_masses": {"300 K": [1.4, 1.4, 1.4, 1.3], "600 K": [1.4, 1.4, 1.4, 1.4], "900 K": [1.4, 1.4, 1.4, 1.5]}, "overlap_of_these_bands_eV": 0.85}, "structure": {"cell": {"a": 3.465, "c": 4.308}, "sites": [["Hf", "2a", 0, 0, 0], ["H", "4d", 0, 0.5, 0.25]], "relaxed_in": "r²SCAN", "starting_structure": "a measured one from the Crystallography Open Database"}, "ground_state": {"method": "r²SCAN", "program": "dft", "energy_above_hull_meV_per_atom": 0, "magnetic_order": "none"}, "notes_on_the_results": {"notes": ["The undoped crystal's own electrons and holes change the coefficient by 10 μV/K or more up to 10²¹ per cm³ at 300 K, up to 10²¹ at 600 K and up to 10²¹ at 900 K, and the second set's often at heavier doping and lower temperature too. Those values, of which some even have their sign reversed, hang on the overlap, and on giving electrons and holes the same relaxation time. r²SCAN can close a real gap. HSE06 gives these bands no gap.", "The bands have an overlap of 0.85 eV, against an overlap of 1.22 eV without spin–orbit coupling. A narrow gap or an overlap can change much with the method, and these results with it.", "Within 0.3 eV of their top, the valence bands have maxima at a point near k = (0, 0, 0.5) (2 valleys) and at a point near k = (0.17, 0.17, 0) (4 valleys, 0.20 eV lower). Here k is in the reciprocal axes of the conventional cell. Valleys with a barrier of under 15 meV between them count as one.", "BoltzTraP2 interpolated the bands from 671 k-points that symmetry leaves distinct, and misses further points in and around the overlap by about 2 meV.", "If the real crystal has a gap, even HSE06 may leave it too narrow or closed, since the structure was relaxed without one, which can move the bonds that set it.", "The undoped values hang on the overlap, and the coefficient above all on the assumption that electrons and holes have the same relaxation time.", "No doping that was calculated gives the coefficient the carriers' own sign, so they have no power factor."]}, "run_times": {"this_property": ["r²SCAN+SOC single point with band energies, 3 runs (3 atoms, 2,000 k-points): from 13 s (bands at 163 k-points) to 17 s (bands at 289 k-points) on 4 vCPUs (Intel Xeon), summing to 46 s.", "BoltzTraP2, band interpolation and Boltzmann transport (3 atoms, 4 bands, 671 irreducible k-points): 15 s on 4 vCPUs (AMD EPYC).", "BoltzTraP2, band interpolation and search for valleys (3 atoms, 4 bands, 671 irreducible k-points): 12 s on 4 vCPUs (AMD EPYC).", "Together these used 4.9 vCPU-minutes."]}}